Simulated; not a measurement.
{"title": "Dissociative adsorption, on bare Ta(110): Ni(CO)₄ dissociates at its bond to CO", "sort": "dissociative adsorption", "process": "Steps of this sort occur in chemical vapour and atomic layer deposition. These molecules and this surface are one of many combinations that were calculated for comparison, and need not be a working process.", "equation": "Ni(CO)₄ → Ni(CO)₃* + CO*", "notation": "A star marks what is bound to the surface. CO is carbonyl.", "surface": "bare Ta(110)", "molecules": ["Ni(CO)₄, tetracarbonylnickel"], "series": [{"series": "on several surfaces: Ni(CO)₄ dissociates at its bond to CO", "what_changes": "the surface", "here": "bare Ta(110)"}], "method": {"slab": "The slab was cut from the bulk crystal, with 4 atomic layers. The lowest 2 are held at the bulk's places. The cell has r²SCAN+rVV10's own lattice constants. For this record DFT relaxed all but the 32 held atoms of the slab's 64 (Ta₆₄), in a periodic cell of 11.41 by 11.41 Å at 109° (1.23 nm²) that is 27.5 Å high.", "dft": "Plane-wave PAW DFT in our DFT code, with a cutoff of 540 eV (around which the plane waves fade out), a 3×3 mesh of k-points shifted from Γ by 0.5 and 0.5 of a step, Gaussian smearing of 0.2 eV and a dipole correction. Each gas is one molecule in a box, at the same cutoff. Structures were converged on r²SCAN+rVV10's own forces, to 0.03 eV/Å unless a doubt says otherwise, by our optimiser, in which a learned potential only chooses the next point. Each energy is then a single point with a search for lower electronic states, magnetic ones included. The values in rev-vdW-DF2 and RPBE are such single points on r²SCAN+rVV10's structures, and not those methods' own minima or saddles. RPBE has no dispersion term, so can put a state that dispersion binds, as it does a large adsorbed molecule, far too high.", "search": "Paths were searched with the potential PET-MAD (PET-MAD-S 1.6, learned from r²SCAN without spin), with D3(BJ) added. From 8 choices of reacting atoms it relaxed 212 poses with the bonds half made, tried to climb from 34 of them to saddles, and drove the bonds from 20 other starts, and found 15 paths, repeats included. The choices were of these sorts: over one Ta atom; with the molecule's Ni brought to a Ta atom bonded to ten Ta, and its C to a Ta atom bonded to ten Ta; with only the ligand brought to a Ta atom bonded to ten Ta. A second learned potential made 167 further searches for saddles and relaxed 200 poses of the adsorbed gas. 7 of the lowest paths were then tried in DFT. The record gives one that runs downhill from the gas if there is one, and otherwise the lowest, preferring those without side reactions. Each saddle has a negative curvature in DFT, and was followed down on both sides. A lower path, or another reaction altogether, may exist. Any barrier between the gas and the path's start wasn't searched for in DFT.", "zero_point_terms": "They are harmonic, from the vibrations of 10 atoms at and around the reacting bonds, with all the others held. Each is for r²SCAN+rVV10's own states, and needn't suit a method whose value is between others.", "warnings": "The optimiser's points go through the program's interface for dynamics, which can warn of a trajectory's energy whenever the search jumps to an unrelated structure. A real change of electronic state at a given structure shows against its single point, and is then listed as a doubt."}, "known_errors": ["This sort of step missed our check against measurements. Against 10 barriers from the gas to the dissociation of H₂, CH₄ and NH₃ on elemental metals, derived from experiments, r²SCAN+rVV10 was off by 0.34 eV on average (55% of their mean size), and too low in 9. Of 24 differences over 0.3 eV between those cases, r²SCAN+rVV10 had the right sign in 24, and was off by 0.26 eV (35%) on average. Most of the references are for a rigid face, where ours relaxes. That of H₂ on Ru is on the way in from the gas, where ours is a later saddle. No precursor was checked.", "In 97 random steps of this kind, searched with one potential, a second search with twice the tries found a path more than 0.1 eV lower, or one with no barrier, in 16, where barriers averaged 0.9 eV. Three slower ones hadn't ended, and neither search can find a mechanism that wasn't among its routes.", "On our structures, mostly of non-metals, VASP's single points repeated 133 of r²SCAN+rVV10's barriers to 0.008 eV on average (1% of their mean size), and 159 reaction energies to 0.012 eV (1%). A finer k-mesh moved such values by under 0.01 eV on average (under 1%), and by 0.17 eV at most.", "Energies are electronic ones, extrapolated to no smearing, with no zero-point, thermal or entropy terms and no spin–orbit coupling. They hold for this slab and coverage, and the slab's size wasn't varied for this case."], "reacting_bonds": {"site_and_mechanism": "with only the ligand brought to a Ta atom bonded to ten Ta", "bonds_to_break": ["Ni65–C68"], "pairs_that_the_search_drew_together": ["C68–Ta50"]}, "outcome": "One saddle was found on the path.", "values": [{"quantity": "barrier", "definition": "The energy of the saddle less that of the adsorbed complex. The path itself starts 0.26 eV above the latter, and no barrier between those two was calculated.", "eV": {"r²SCAN+rVV10": 0.6, "rev-vdW-DF2": 0.47, "RPBE": 0.26}, "agreement": "The slab's 2 methods with dispersion span 0.13 eV, or 22% of r²SCAN+rVV10's value.", "zero_point_term_to_add_eV": {"r²SCAN+rVV10": 0.0}}, {"quantity": "saddle's energy from the gas", "definition": "The energy of the saddle less that of the reactants apart. It's negative where the saddle lies below the gas's level.", "eV": {"r²SCAN+rVV10": -6.94, "rev-vdW-DF2": -5.88, "RPBE": -3.82}, "agreement": "The slab's 2 methods with dispersion agree on the sign, and span 1.06 eV, or 15% of r²SCAN+rVV10's value. RPBE, without dispersion, has the same sign as r²SCAN+rVV10.", "zero_point_term_to_add_eV": {"r²SCAN+rVV10": -0.06}}, {"quantity": "reverse barrier", "definition": "The energy of the saddle less that of the path's end.", "eV": {"r²SCAN+rVV10": 0.13, "rev-vdW-DF2": 0.1, "RPBE": 0.12}, "agreement": "The slab's 2 methods with dispersion span 0.03 eV, or 23% of r²SCAN+rVV10's value.", "zero_point_term_to_add_eV": {"r²SCAN+rVV10": -0.01}}, {"quantity": "adsorption energy", "definition": "The energy of the adsorbed complex less that of the reactants apart. It's negative where the gas binds, before it reacts. Only places near the reacting sites were searched.", "eV": {"r²SCAN+rVV10": -7.54, "rev-vdW-DF2": -6.36, "RPBE": -4.08}, "agreement": "The slab's 2 methods with dispersion agree on the sign, and span 1.18 eV, or 16% of r²SCAN+rVV10's value. RPBE, without dispersion, has the same sign as r²SCAN+rVV10.", "zero_point_term_to_add_eV": {"r²SCAN+rVV10": -0.07}}, {"quantity": "reaction energy", "definition": "The energy of the path's end less that of the reactants apart. It's negative where the step releases energy. The product is the minimum in which this path ends, and may not be the lowest.", "eV": {"r²SCAN+rVV10": -7.07, "rev-vdW-DF2": -5.99, "RPBE": -3.94}, "agreement": "The slab's 2 methods with dispersion agree on the sign, and span 1.08 eV, or 15% of r²SCAN+rVV10's value. RPBE, without dispersion, has the same sign as r²SCAN+rVV10.", "zero_point_term_to_add_eV": {"r²SCAN+rVV10": -0.06}}, {"quantity": "reaction energy to the lowest product found", "definition": "The same equation's energy, to the lowest product of a separate search over sites and conformers, which a learned potential proposed and DFT relaxed. No path to that product was calculated. This case's series take this value. Its route or site, before it relaxed: over one Ta atom. In it Ni65 is bonded to C72, C68, C70, Ta61, Ta50, Ta49 and Ta62; C66 is bonded to O67, Ta51, Ta50 and Ta55.", "eV": {"r²SCAN+rVV10": -8.54, "rev-vdW-DF2": -7.24, "RPBE": -5.05}, "agreement": "The slab's 2 methods with dispersion agree on the sign, and span 1.30 eV, or 15% of r²SCAN+rVV10's value. RPBE, without dispersion, has the same sign as r²SCAN+rVV10."}], "rate_constants": {"about": "log₁₀ of rates in s⁻¹ over one saddle at one site, by harmonic transition-state theory. Each takes its method's energies, and r²SCAN+rVV10's quantum vibrations of the atoms that the zero-point terms cover, with those under 50 cm⁻¹ raised to that. The spread is that of the methods with dispersion. It isn't the whole error, since tunnelling, other paths, anharmonic motion and the other atoms' entropy are left out. None is given where a barrier is too low for the theory, or from a molecule that the method binds by under 3kT. They haven't been checked against measurements, and aren't rates of growth or etching.", "tables": [{"of": "From the adsorbed complex over the saddle. The molecule can desorb instead, so this doesn't rank gases by how readily they react.", "rates": [{"celsius": 100, "log10_per_second": {"r²SCAN+rVV10": 4.7, "rev-vdW-DF2": 6.4, "RPBE": 9.2}, "spread_in_decades": 1.7}, {"celsius": 200, "log10_per_second": {"r²SCAN+rVV10": 6.4, "rev-vdW-DF2": 7.8, "RPBE": 10.0}, "spread_in_decades": 1.4}, {"celsius": 300, "log10_per_second": {"r²SCAN+rVV10": 7.6, "rev-vdW-DF2": 8.7, "RPBE": 10.6}, "spread_in_decades": 1.1}, {"celsius": 400, "log10_per_second": {"r²SCAN+rVV10": 8.4, "rev-vdW-DF2": 9.3, "RPBE": 10.9}, "spread_in_decades": 0.9}]}, {"of": "Backwards from the path's end over the saddle.", "rates": [{"celsius": 100, "log10_per_second": {"r²SCAN+rVV10": 10.8, "rev-vdW-DF2": 11.2, "RPBE": 11.0}, "spread_in_decades": 0.4}, {"celsius": 200, "log10_per_second": {"r²SCAN+rVV10": 11.2, "rev-vdW-DF2": 11.5, "RPBE": 11.3}, "spread_in_decades": 0.3}, {"celsius": 300, "log10_per_second": {"r²SCAN+rVV10": 11.4, "rev-vdW-DF2": 11.7, "RPBE": 11.5}, "spread_in_decades": 0.3}, {"celsius": 400, "log10_per_second": {"r²SCAN+rVV10": 11.6, "rev-vdW-DF2": 11.8, "RPBE": 11.7}, "spread_in_decades": 0.2}]}]}, "states": {"about": "All of these are r²SCAN+rVV10's, unless a key names another method. An atom's number is its place in the cell, and a bonded neighbour is any atom within about 1.3 times the sum of the covalent radii, which at a saddle can be a mere contact. Energies count from the surface before the step, with any arriving gas far away. An imaginary wavenumber is from DFT's curvature along a direction that the optimiser's model gave, so its size is a lower limit. Stiff vibrations are the harmonic ones above 1300 cm⁻¹, of the atoms around the reacting bonds alone. Where a molecule has no bound empty level, its LUMO is a state of its box. A d band's centre is taken from 10 eV below the Fermi level to 5 eV above. The dipole is the whole cell's, and is positive where its positive end is on top.", "in_order": [{"state": "the surface before the step", "is": "a minimum", "bonded_neighbours_Å": {"Ta50": "10 Ta at 2.78 to 3.30"}, "bader_charges_e": {"Ta50": -0.13}, "work_function_eV": 4.98, "d_band_centres_from_the_fermi_level_eV": {"Ta50": 0.65}, "dipole_e_Å": 0.04}, {"state": "the arriving gas", "is": "a molecule of NiC₄O₄", "lengths_Å": {"Ni65–C68": 1.79}, "stiff_vibrations_per_cm": [2095, 2095, 2096, 2170], "bonded_neighbours_Å": {"Ni65": "C72 1.79, C68 1.79, C70 1.79, C66 1.79", "C68": "O69 1.14, Ni65 1.79"}, "bader_charges_e": {"Ni65": 0.61, "C68": 1.03}, "homo_lumo_gap_eV": {"r²SCAN+rVV10": 4.84}}, {"state": "the adsorbed complex", "is": "a minimum off the path, the lowest that was found with the gas whole, which may lie at another site", "energy_eV": -7.54, "lengths_Å": {"Ni65–C68": 1.76, "C70–Ta61": 2.1, "C66–Ta50": 2.11}, "stiff_vibrations_per_cm": [2090], "bonded_neighbours_Å": {"Ta50": "C66 2.11, C72 2.21, Ni65 2.69, 10 Ta at 2.87 to 3.49", "Ta61": "C70 2.10, C72 2.24, O73 2.24, Ni65 2.72, 10 Ta at 2.82 to 3.40", "Ni65": "C68 1.76, C72 1.93, C70 1.96, C66 1.99, Ta62 2.68, Ta50 2.69, Ta61 2.72", "C66": "O67 1.38, Ni65 1.99, Ta50 2.11, Ta62 2.20, Ta51 2.26", "C68": "O69 1.14, Ni65 1.76", "C70": "O71 1.37, Ni65 1.96, Ta61 2.10, Ta62 2.21, Ta57 2.27"}, "bader_charges_e": {"Ta50": 0.85, "Ta61": 0.83, "Ni65": 0.5, "C66": -0.47, "C68": 1.0, "C70": -0.41, "sum over the atoms from the gas": -4.71}, "work_function_eV": 5.02, "dipole_e_Å": 0.0, "other_bonds_since_the_reactants": "Ta49–C72, Ta49–O73, Ta50–Ni65, Ta50–C66, Ta50–C72, Ta51–C66, Ta51–O67, Ta57–C70 and 13 more formed"}, {"state": "the path's start", "is": "a minimum", "energy_eV": -7.27, "lengths_Å": {"Ni65–C68": 1.99, "C68–Ta50": 2.09}, "other_bonds_since_the_reactants": "Ta50–Ni65, Ta50–C66, Ta50–O67, Ta51–Ni65, Ta51–C68, Ta51–O69, Ta51–C72, Ta52–C72 and 11 more formed"}, {"state": "the saddle", "is": "a saddle", "energy_eV": -6.94, "lengths_Å": {"Ni65–C68": 2.66, "C68–Ta50": 2.01}, "imaginary_wavenumber_per_cm": 56, "stiff_vibrations_per_cm": [2099], "bonded_neighbours_Å": {"Ta50": "C68 2.01, C66 2.39, O67 2.27, 10 Ta at 2.87 to 3.45, Ni65 3.19", "Ni65": "C70 1.78, C72 1.95, C66 1.96, Ta51 2.58, Ta55 2.60, Ta50 3.19", "C68": "O69 1.34, Ta50 2.01, Ta62 2.23, Ta51 2.23"}, "bader_charges_e": {"Ta50": 0.88, "Ni65": 0.35, "C68": -0.36, "sum over the atoms from the gas": -4.46}, "work_function_eV": 5.03, "dipole_e_Å": 0.0, "other_bonds_since_the_reactants": "Ta50–C66, Ta50–O67, Ta51–Ni65, Ta51–C68, Ta51–O69, Ta51–C72, Ta52–C72, Ta52–O73 and 9 more formed"}, {"state": "the path's end", "is": "a minimum", "energy_eV": -7.07, "lengths_Å": {"Ni65–C68": 3.31, "C68–Ta50": 2.01}, "stiff_vibrations_per_cm": [2094], "bonded_neighbours_Å": {"Ta50": "C68 2.01, C66 2.53, O67 2.26, 10 Ta at 2.88 to 3.42", "Ni65": "C70 1.78, C72 1.91, C66 1.99, Ta55 2.55, Ta51 2.66, Ta56 2.96", "C68": "O69 1.34, Ta50 2.01, Ta62 2.18, Ta51 2.23"}, "bader_charges_e": {"Ta50": 0.84, "Ni65": 0.28, "C68": -0.37, "sum over the atoms from the gas": -4.51}, "work_function_eV": 5.03, "dipole_e_Å": 0.0, "other_bonds_since_the_reactants": "Ta50–C66, Ta50–O67, Ta51–Ni65, Ta51–C68, Ta51–O69, Ta51–C72, Ta52–C72, Ta52–O73 and 10 more formed"}]}, "structures": {"about": "Positions in Å of the reacting groups and the atoms that hold them, with the vacuum along +z. The slab is periodic in its plane, so two bonded atoms may be printed a cell apart. The minima and saddles are r²SCAN+rVV10's.", "the path's start": "Ta50 2.80 8.06 13.11; Ta51 1.77 10.74 12.75; Ta52 1.02 13.42 13.06; Ta54 5.82 8.07 12.94; Ta55 4.71 10.78 13.07; Ta56 3.89 13.53 12.91; Ta62 -0.06 8.04 12.93; Ta63 -1.10 10.83 12.90; Ni65 2.97 10.15 14.98; C66 4.47 9.11 14.36; O67 4.52 7.78 14.61; C68 1.43 9.14 14.26; O69 0.21 9.77 14.28; C70 2.81 10.30 16.74; O71 2.71 10.43 17.87; C72 2.78 11.95 14.13; O73 2.58 13.22 14.60", "the saddle": "Ta50 2.82 8.14 13.18; Ta51 1.82 10.81 12.89; Ta52 0.89 13.48 13.01; Ta54 5.81 8.03 13.00; Ta55 4.86 10.73 12.85; Ta56 3.85 13.40 12.91; Ta62 -0.07 8.06 12.91; Ta63 -1.08 10.82 12.91; Ni65 3.36 10.72 14.96; C66 4.55 9.30 14.34; O67 4.50 8.01 14.71; C68 1.40 9.08 14.24; O69 0.26 9.78 14.32; C70 3.41 10.80 16.74; O71 3.48 10.88 17.87; C72 2.38 12.27 14.28; O73 2.32 13.57 14.62", "the path's end": "Ta50 2.83 8.08 13.15; Ta51 1.92 10.84 13.03; Ta52 0.84 13.48 12.98; Ta54 5.75 8.06 13.05; Ta55 4.91 10.76 12.74; Ta56 3.89 13.40 12.91; Ta62 -0.06 8.05 12.90; Ta63 -1.02 10.81 12.92; Ni65 3.72 11.26 14.94; C66 4.51 9.54 14.35; O67 4.37 8.30 14.77; C68 1.40 9.01 14.20; O69 0.31 9.79 14.34; C70 3.70 11.34 16.71; O71 3.70 11.40 17.85; C72 2.43 12.51 14.29; O73 2.29 13.87 14.49"}, "run_times": ["search for the step's paths with the learned potential PET-MAD and D3(BJ) (73 atoms): 1,449 s on 16 vCPUs (Intel Xeon).", "first guesses at the step's saddles with the learned potential PET-MAD and D3(BJ) (73 atoms): 178 s on 16 vCPUs (Intel Xeon).", "searches for saddles and their ends with a learned potential, and not DFT, 3 runs (73 atoms): 23 to 374 s each on one shared H100.", "turning groups about their bonds, with no energies: 2 s on 4 vCPUs (Intel Xeon).", "relaxations with a learned potential, and not DFT, 2 runs (73 atoms): 16 to 69 s each on one shared H100.", "checks of the proposed structures with the learned potential PET-MAD and D3(BJ), 2 runs (73 atoms): 20 to 104 s each on 8 vCPUs (AMD EPYC).", "r²SCAN+rVV10 relaxation in our DFT code, with the learned potential PET-MAD choosing the steps, 8 runs (64 to 73 atoms): 343 to 1,094 s each on 16 vCPUs (AMD EPYC, Intel Xeon).", "r²SCAN+rVV10 single point in our DFT code, with a search for lower electronic states, 2 runs (64 to 73 atoms): 1,742 to 3,174 s each on 16 vCPUs (AMD EPYC, Intel Xeon 6975P-C).", "r²SCAN+rVV10 relaxation of a molecule in our DFT code, with the learned potential PET-MAD choosing the steps (9 atoms): 34 s on 8 vCPUs (AMD EPYC).", "r²SCAN+rVV10 single point of a molecule in our DFT code, with a search for lower electronic states (9 atoms): 33 s on 8 vCPUs (AMD EPYC).", "r²SCAN+rVV10 search for saddles and their ends in our DFT code, with the learned potential PET-MAD choosing the steps (73 atoms): 12,232 s on 16 vCPUs (AMD EPYC).", "a run of our DFT code that needed more memory, 10 runs (73 atoms): 695 to 2,853 s each on 16 vCPUs (AMD EPYC, Intel Xeon, Intel Xeon 6975P-C).", "r²SCAN+rVV10 single point in our DFT code, with a search for lower electronic states, 9 runs (73 atoms): 880 to 1,703 s each on 32 vCPUs (AMD EPYC, Intel Xeon, Intel Xeon 6975P-C).", "search for the lowest product with the learned potential PET-MAD and D3(BJ) (73 atoms): 282 s on 16 vCPUs (AMD EPYC).", "rev-vdW-DF2 single point in our DFT code, with a search for lower electronic states, 2 runs (64 to 73 atoms): 1,050 to 2,819 s each on 16 vCPUs (AMD EPYC, Intel Xeon).", "RPBE single point in our DFT code, with a search for lower electronic states (73 atoms): 427 s on 32 vCPUs (AMD EPYC).", "rev-vdW-DF2 single point of a molecule in our DFT code, with a search for lower electronic states (9 atoms): 54 s on 8 vCPUs (Intel Xeon).", "RPBE single point of a molecule in our DFT code, with a search for lower electronic states (9 atoms): 12 s on 8 vCPUs (AMD EPYC).", "RPBE single point in our DFT code, with a search for lower electronic states (64 atoms): 1,297 s on 16 vCPUs (AMD EPYC).", "rev-vdW-DF2 single points on 3 structures in our DFT code, with a search for lower electronic states (73 atoms): 4,958 s on 16 vCPUs (Intel Xeon 6975P-C).", "RPBE single points on 3 structures in our DFT code, with a search for lower electronic states (73 atoms): 4,462 s on 16 vCPUs (Intel Xeon 6975P-C).", "r²SCAN+rVV10 force constants by finite differences in our DFT code, 4 runs (64 to 73 atoms): 631 to 8,090 s each on 16 vCPUs (AMD EPYC, Intel Xeon 6975P-C).", "r²SCAN+rVV10 force constants by finite differences in our DFT code (9 atoms): 457 s on 8 vCPUs (Intel Xeon)."]}